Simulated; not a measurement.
{"formula": "C15H13N3O5", "space_group": "P-1", "property": "orbital make-up of the electronic states", "method": {"name": "r²SCAN+rVV10, with Löwdin's projections of the states", "program": "our DFT code", "known_error": "In our tests on 61 crystals, our DFT code and VASP agreed within 0.05 eV on a centre and 1 point on a share nine times in ten, but another choice of orbitals often changes a share by 10 to 60% of itself, and typically moves a centre by 0.1 eV, or by 0.3 for an early metal's d and 0.7 for a metal's p."}, "notes": ["Our DFT code projects the states on free atoms' orbitals, made orthogonal by Löwdin's method, and our own script averages over energy, so counts and shares are approximate.", "A shell's centre is the mean energy of the middle 80% of its filled states, over all its element's atoms, and its marks are the means around their 10% and 90% points. Its count includes its share of the bonds, so a formally empty shell has one too.", "Energies are from the valence-band top, and states are counted down to −12 eV. A shell may have gaps between its marks, so its centre is a mean and needn't be a level. Weight in a distant band can pull a mark far out, and the centre too.", "The shares of the highest filled and the lowest empty state are means over any states that are degenerate with them. Those within 0.3 eV can differ, since a flatter band nearby can outweigh that state.", "The rest of the states lies in shells that aren't named, such as most elements' outer s, or in no orbital, as between the atoms."], "caution": "Some of these results are doubtful; see the notes after them.", "values": {"filled_shells": {"C 2p": {"electrons_per_atom": 2.7, "centre_eV": -5.28, "lower_mark_eV": -9.9, "upper_mark_eV": -1.4}, "H 1s": {"electrons_per_atom": 0.6, "centre_eV": -6.4, "lower_mark_eV": -10.4, "upper_mark_eV": -3.6}, "O 2p": {"electrons_per_atom": 4.5, "centre_eV": -4.85, "lower_mark_eV": -9.3, "upper_mark_eV": -1.6}, "N 2p": {"electrons_per_atom": 2.8, "centre_eV": -5.81, "lower_mark_eV": -9.2, "upper_mark_eV": -1.3}}, "shares_within_0.3_eV_of_the_valence_band_top_percent": {"C 2p": 68, "O 2p": 22, "N 2p": 9, "the rest": 1}, "shares_within_0.3_eV_of_the_conduction_band_bottom_percent": {"O 2p": 38, "C 2p": 31, "N 2p": 28, "H 1s": 1, "the rest": 3}, "shares_of_the_highest_filled_state_percent": {"C 2p": 69, "O 2p": 21, "N 2p": 9, "the rest": 1}, "shares_of_the_lowest_empty_state_percent": {"O 2p": 37, "C 2p": 31, "N 2p": 28, "H 1s": 1, "the rest": 3}}, "structure": {"cell": {"a": 6.817, "b": 8.144, "c": 12.654, "alpha": 104.09, "beta": 104.73, "gamma": 93.32}, "sites": [["C", "2i", -0.0059, 0.2872, 0.4085], ["C", "2i", 0.0313, 0.9999, 0.1498], ["C", "2i", 0.0255, 0.2218, 0.5898], ["C", "2i", 0.0342, 0.6844, 0.7936], ["C", "2i", 0.0506, 0.1724, 0.8829], ["C", "2i", 0.0741, 0.7007, 0.1105], ["C", "2i", 0.0852, 0.345, 0.3287], ["C", "2i", 0.1081, 0.8693, 0.855], ["C", "2i", 0.1136, 0.2847, 0.5173], ["C", "2i", 0.1819, 0.8354, 0.4432], ["C", "2i", 0.216, 0.77, 0.6216], ["C", "2i", 0.2443, 0.0425, 0.1836], ["C", "2i", 0.2841, 0.7462, 0.141], ["C", "2i", 0.3038, 0.8305, 0.5487], ["C", "2i", 0.3716, 0.9153, 0.181], ["H", "2i", 0.0089, 0.5685, 0.0833], ["H", "2i", 0.0659, 0.3641, 0.1627], ["H", "2i", 0.1229, 0.219, 0.6713], ["H", "2i", 0.1647, 0.6119, 0.7998], ["H", "2i", 0.2133, 0.2081, 0.9029], ["H", "2i", 0.2493, 0.8826, 0.3855], ["H", "2i", 0.3118, 0.7633, 0.7029], ["H", "2i", 0.3123, 0.1745, 0.2078], ["H", "2i", 0.3473, 0.3856, 0.4899], ["H", "2i", 0.4665, 0.8726, 0.5735], ["H", "2i", 0.4876, 0.5323, 0.3359], ["H", "2i", 0.4507, 0.1319, 0.0263], ["H", "2i", 0.4639, 0.0541, 0.7946], ["O", "2i", 0.3163, 0.3404, 0.5522], ["O", "2i", 0.3319, 0.4734, 0.059], ["O", "2i", 0.355, 0.4666, 0.2899], ["O", "2i", 0.4213, 0.8013, 0.9217], ["O", "2i", 0.4052, 0.3582, 0.8221], ["N", "2i", 0.2715, 0.4196, 0.3682], ["N", "2i", 0.2913, 0.9244, 0.9191], ["N", "2i", 0.4128, 0.6109, 0.1252]], "relaxed_in": "r²SCAN+rVV10", "starting_structure": "a measured one from the Crystallography Open Database"}, "ground_state": {"method": "r²SCAN+rVV10", "program": "our DFT code", "energy_above_hull_meV_per_atom": 397, "magnetic_order": "none"}, "notes_on_the_results": {"notes": ["What a shell has below the lowest energy that is counted, as in the 2s bands of N, O and F, is left out, so its count can be short. That limit may run through a band here, so the marks and centres of H 1s may depend on it.", "The remaining notes are on the crystal's structure and ground state.", "Its volume ends 7% smaller than in the measured structure from which it began. The calculation leaves out thermal and zero-point expansion.", "In our tests on crystals of molecules, so narrow a gap in r²SCAN+rVV10 was typically 25 to 40% narrower than HSE06's, which may itself be too narrow."]}, "run_times": {"this_property": ["Our DFT code, r²SCAN+rVV10 single point with density of states (72 atoms, 48 k-points, 315-point k-mesh for the density of states): 5.6 min on 16 vCPUs (Intel Xeon)."]}}